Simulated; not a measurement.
{"material": "amorphous Ga₀.₆Zr₀.₄O₁.₇ on GaN", "family": "amorphous insulators on GaN and silicon carbide", "design": {"channel": "GaN", "host": "Ga", "guest": "Zr", "share": 0.4, "nitrogen": 0}, "what": "one periodic stack of amorphous Ga₀.₆Zr₀.₄O₁.₇ and GaN(0001), with two interfaces", "formula": "Ga146Zr17H18N120O82", "method": "Quenched from the melt with the learned potential PET-MAD, and partly relaxed in r²SCAN with the channel's inner planes held. The barriers use this stack's line-up, HSE06 edges for the channel, and dielectric-dependent PBE0 edges for the vibrating glass. The channel is two mirrored halves, whose backs are capped with hydrogen and face each other across a gap.", "check_against_measurements": {"summary": "Barriers for holes were compared with 18 photoemission values from three groups, mostly of simple oxides on GaN. A change of insulator within one group's values was 0.63 eV off, against 1.03 eV for predicting no change, but among the metal oxides alone it was hardly better than predicting no change. Barriers for electrons failed the same check (1.6 eV off, no better than no change), and oxynitrides, the interface's own dipole and the other properties are unchecked.", "properties": {"barrier for holes": {"bar": "missed, with an error in a change of 0.63 eV, where 0.5 was allowed and predicting no change gives 1.03", "least_change_taken_as_resolved": "0.65 eV"}}, "failed": {"barrier for electrons": "an error in a change of 1.63 eV, against a bar of 0.50 and 1.60 for predicting no change"}}, "known_limit": "Against 12 measured cases on GaN and SiC, ten of this method's conduction edges were within about 0.8 eV, as often high as low. MgO's was about 3 eV too low, and that of an oxide of Al and Ti 1.5 eV too high. So a change in the barrier for electrons between insulators was no better than predicting none.", "caveats": ["By our own rule, a cell is partly crystallised if its cations' strongest Bragg peak is over half a perfect crystal's. Glassy ones have 0.15 to 0.4 of it, and some lie between.", "The hybrid's gaps of these glasses can miss those of real films by about 2 eV either way. Silica's is 9.9 eV against a measured 8.9 (Afanas'ev and Stesmans, 2000), and MgO's barriers on GaN are 2.3 eV for holes and 0.1 for electrons, against a measured 1.2 and 2.8 (Supardan and colleagues, 2019)."], "against_photoemission": "This very pair wasn't compared. In the check's Ga₂O₃ on GaN, the insulator's conduction edge over the channel's valence edge is 0.38 eV below one group's measured value, and the barrier for holes is within 0.1 eV of one group's measured value. This design may miss by another amount.", "quench_ps": 13.8, "partly_crystallised": false, "strongest_bragg_peak_of_the_cations": 0.273, "barriers_ev": {"electrons": 0.972, "holes": 1.163}, "r2scan_gap_at_one_k_point_ev": 2.34, "largest_force_left_ev_angstrom": 0.03, "structure_from_learned_potential": {"lattice_angstrom": [[9.567, 5.524, 0.0], [-9.567, 5.524, 0.0], [0.0, 0.0, 45.932]], "sites_fractional": [["Ga", 0.0028, 0.4996, 0.6097], ["Ga", 0.1705, 0.8376, 0.6109], ["Ga", 0.0062, 0.0046, 0.6107], ["Ga", 0.1743, 0.3392, 0.6109], ["Ga", 0.3427, 0.6712, 0.6128], ["Ga", 0.3344, 0.1701, 0.6113], ["Ga", 0.5013, 0.5004, 0.6101], ["Ga", 0.676, 0.8346, 0.6105], ["Ga", 0.508, 0.996, 0.6132], ["Ga", 0.659, 0.3249, 0.6124], ["Ga", 0.8357, 0.6653, 0.6092], ["Ga", 0.8355, 0.1672, 0.6114], ["N", 0.1727, 0.6697, 0.5981], ["N", 0.3414, 0.0032, 0.5988], ["N", 0.1696, 0.1708, 0.5966], ["N", 0.3373, 0.5051, 0.5964], ["N", 0.5078, 0.8342, 0.5972], ["N", 0.5002, 0.3334, 0.5964], ["N", 0.6694, 0.6658, 0.5966], ["N", 0.8385, 0.0026, 0.5968], ["N", 0.6672, 0.1646, 0.5976], ["N", 0.8303, 0.4935, 0.5979], ["N", 0.0034, 0.835, 0.5962], ["N", 0.004, 0.3344, 0.5967], ["Ga", 0.1682, 0.6673, 0.555], ["Ga", 0.3352, 0.0009, 0.5553], ["Ga", 0.167, 0.1674, 0.5544], ["Ga", 0.3336, 0.5009, 0.5544], ["Ga", 0.5008, 0.8335, 0.5548], ["Ga", 0.5001, 0.3333, 0.5544], ["Ga", 0.6665, 0.6665, 0.5542], ["Ga", 0.8342, 0.0006, 0.5545], ["Ga", 0.6665, 0.1662, 0.555], ["Ga", 0.8322, 0.4983, 0.5547], ["Ga", 0.0007, 0.834, 0.5541], ["Ga", 0.0005, 0.333, 0.5545], ["N", 0.0, 0.5, 0.5404], ["N", 0.1667, 0.8333, 0.5404], ["N", 0.0, 0.0, 0.5404], ["N", 0.1667, 0.3333, 0.5404], ["N", 0.3333, 0.6667, 0.5404], ["N", 0.3333, 0.1667, 0.5404], ["N", 0.5, 0.5, 0.5404], ["N", 0.6667, 0.8333, 0.5404], ["N", 0.5, 0.0, 0.5404], ["N", 0.6667, 0.3333, 0.5404], ["N", 0.8333, 0.6667, 0.5404], ["N", 0.8333, 0.1667, 0.5404], ["Ga", 0.0, 0.5, 0.4978], ["Ga", 0.1667, 0.8333, 0.4978], ["Ga", 0.0, 0.0, 0.4978], ["Ga", 0.1667, 0.3333, 0.4978], ["Ga", 0.3333, 0.6667, 0.4978], ["Ga", 0.3333, 0.1667, 0.4978], ["Ga", 0.5, 0.5, 0.4978], ["Ga", 0.6667, 0.8333, 0.4978], ["Ga", 0.5, 0.0, 0.4978], ["Ga", 0.6667, 0.3333, 0.4978], ["Ga", 0.8333, 0.6667, 0.4978], ["Ga", 0.8333, 0.1667, 0.4978], ["N", 0.1667, 0.6667, 0.4838], ["N", 0.3333, 1.0, 0.4838], ["N", 0.1667, 0.1667, 0.4838], ["N", 0.3333, 0.5, 0.4838], ["N", 0.5, 0.8333, 0.4838], ["N", 0.5, 0.3333, 0.4838], ["N", 0.6667, 0.6667, 0.4838], ["N", 0.8333, 1.0, 0.4838], ["N", 0.6667, 0.1667, 0.4838], ["N", 0.8333, 0.5, 0.4838], ["N", 0.0, 0.8333, 0.4838], ["N", 1.0, 0.3333, 0.4838], ["Ga", 0.1667, 0.6667, 0.4412], ["Ga", 0.3333, 1.0, 0.4412], ["Ga", 0.1667, 0.1667, 0.4412], ["Ga", 0.3333, 0.5, 0.4412], ["Ga", 0.5, 0.8333, 0.4412], ["Ga", 0.5, 0.3333, 0.4412], ["Ga", 0.6667, 0.6667, 0.4412], ["Ga", 0.8333, 1.0, 0.4412], ["Ga", 0.6667, 0.1667, 0.4412], ["Ga", 0.8333, 0.5, 0.4412], ["Ga", 0.0, 0.8333, 0.4412], ["Ga", 1.0, 0.3333, 0.4412], ["N", 0.0, 0.5, 0.4273], ["N", 0.1667, 0.8333, 0.4273], ["N", 0.0, 0.0, 0.4273], ["N", 0.1667, 0.3333, 0.4273], ["N", 0.3333, 0.6667, 0.4273], ["N", 0.3333, 0.1667, 0.4273], ["N", 0.5, 0.5, 0.4273], ["N", 0.6667, 0.8333, 0.4273], ["N", 0.5, 0.0, 0.4273], ["N", 0.6667, 0.3333, 0.4273], ["N", 0.8333, 0.6667, 0.4273], ["N", 0.8333, 0.1667, 0.4273], ["Ga", 0.0, 0.5, 0.3847], ["Ga", 0.1667, 0.8333, 0.3847], ["Ga", 0.0, 0.0, 0.3847], ["Ga", 0.1667, 0.3333, 0.3847], ["Ga", 0.3333, 0.6667, 0.3847], ["Ga", 0.3333, 0.1667, 0.3847], ["Ga", 0.5, 0.5, 0.3847], ["Ga", 0.6667, 0.8333, 0.3847], ["Ga", 0.5, 0.0, 0.3847], ["Ga", 0.6667, 0.3333, 0.3847], ["Ga", 0.8333, 0.6667, 0.3847], ["Ga", 0.8333, 0.1667, 0.3847], ["N", 0.1667, 0.6667, 0.3707], ["N", 0.3333, 1.0, 0.3707], ["N", 0.1667, 0.1667, 0.3707], ["N", 0.3333, 0.5, 0.3707], ["N", 0.5, 0.8333, 0.3707], ["N", 0.5, 0.3333, 0.3707], ["N", 0.6667, 0.6667, 0.3707], ["N", 0.8333, 1.0, 0.3707], ["N", 0.6667, 0.1667, 0.3707], ["N", 0.8333, 0.5, 0.3707], ["N", 0.0, 0.8333, 0.3707], ["N", 1.0, 0.3333, 0.3707], ["H", 0.3333, 1.0, 0.3485], ["H", 0.1667, 0.1667, 0.3485], ["H", 0.3333, 0.5, 0.3485], ["H", 0.5, 0.8333, 0.3485], ["H", 0.6667, 0.6667, 0.3485], ["H", 0.6667, 0.1667, 0.3485], ["H", 0.8333, 0.5, 0.3485], ["H", 0.0, 0.8333, 0.3485], ["H", 1.0, 0.3333, 0.3485], ["Ga", 0.9993, 0.4979, 0.0013], ["Ga", 0.1683, 0.8346, 0.0007], ["Ga", 0.9995, 0.0012, 0.9999], ["Ga", 0.1695, 0.3334, 0.002], ["Ga", 0.3341, 0.6668, 0.0011], ["Ga", 0.3338, 0.1665, 0.9996], ["Ga", 0.5023, 0.4995, 0.0], ["Ga", 0.6677, 0.8351, 0.0014], ["Ga", 0.5009, 0.9979, 0.0], ["Ga", 0.6666, 0.3324, 0.9974], ["Ga", 0.8325, 0.6638, 0.9971], ["Ga", 0.8352, 0.1695, 0.0007], ["N", 0.1663, 0.6663, 0.0143], ["N", 0.3351, 0.001, 0.014], ["N", 0.1678, 0.1656, 0.0142], ["N", 0.3363, 0.5009, 0.0143], ["N", 0.4993, 0.8325, 0.0149], ["N", 0.5002, 0.3319, 0.0134], ["N", 0.6685, 0.6672, 0.0134], ["N", 0.8347, 0.0024, 0.0147], ["N", 0.6664, 0.167, 0.013], ["N", 0.8324, 0.4982, 0.0133], ["N", 0.9983, 0.832, 0.0125], ["N", 0.0025, 0.3337, 0.0149], ["Ga", 0.1667, 0.6666, 0.0567], ["Ga", 0.3338, 0.0004, 0.0564], ["Ga", 0.167, 0.1661, 0.0566], ["Ga", 0.3343, 0.5004, 0.0567], ["Ga", 0.5, 0.8335, 0.0569], ["Ga", 0.5003, 0.3329, 0.056], ["Ga", 0.6674, 0.6667, 0.056], ["Ga", 0.8339, 0.0006, 0.0567], ["Ga", 0.6666, 0.1673, 0.0559], ["Ga", 0.8326, 0.4998, 0.0558], ["Ga", 0.9991, 0.8326, 0.0557], ["Ga", 0.0002, 0.3333, 0.057], ["N", 0.0, 0.5, 0.0705], ["N", 0.1667, 0.8333, 0.0705], ["N", 0.0, 0.0, 0.0705], ["N", 0.1667, 0.3333, 0.0705], ["N", 0.3333, 0.6667, 0.0705], ["N", 0.3333, 0.1667, 0.0705], ["N", 0.5, 0.5, 0.0705], ["N", 0.6667, 0.8333, 0.0705], ["N", 0.5, 0.0, 0.0705], ["N", 0.6667, 0.3333, 0.0705], ["N", 0.8333, 0.6667, 0.0705], ["N", 0.8333, 0.1667, 0.0705], ["Ga", 0.0, 0.5, 0.1131], ["Ga", 0.1667, 0.8333, 0.1131], ["Ga", 0.0, 0.0, 0.1131], ["Ga", 0.1667, 0.3333, 0.1131], ["Ga", 0.3333, 0.6667, 0.1131], ["Ga", 0.3333, 0.1667, 0.1131], ["Ga", 0.5, 0.5, 0.1131], ["Ga", 0.6667, 0.8333, 0.1131], ["Ga", 0.5, 0.0, 0.1131], ["Ga", 0.6667, 0.3333, 0.1131], ["Ga", 0.8333, 0.6667, 0.1131], ["Ga", 0.8333, 0.1667, 0.1131], ["N", 0.1667, 0.6667, 0.127], ["N", 0.3333, 1.0, 0.127], ["N", 0.1667, 0.1667, 0.127], ["N", 0.3333, 0.5, 0.127], ["N", 0.5, 0.8333, 0.127], ["N", 0.5, 0.3333, 0.127], ["N", 0.6667, 0.6667, 0.127], ["N", 0.8333, 1.0, 0.127], ["N", 0.6667, 0.1667, 0.127], ["N", 0.8333, 0.5, 0.127], ["N", 0.0, 0.8333, 0.127], ["N", 1.0, 0.3333, 0.127], ["Ga", 0.1667, 0.6667, 0.1696], ["Ga", 0.3333, 1.0, 0.1696], ["Ga", 0.1667, 0.1667, 0.1696], ["Ga", 0.3333, 0.5, 0.1696], ["Ga", 0.5, 0.8333, 0.1696], ["Ga", 0.5, 0.3333, 0.1696], ["Ga", 0.6667, 0.6667, 0.1696], ["Ga", 0.8333, 1.0, 0.1696], ["Ga", 0.6667, 0.1667, 0.1696], ["Ga", 0.8333, 0.5, 0.1696], ["Ga", 0.0, 0.8333, 0.1696], ["Ga", 1.0, 0.3333, 0.1696], ["N", 0.0, 0.5, 0.1836], ["N", 0.1667, 0.8333, 0.1836], ["N", 0.0, 0.0, 0.1836], ["N", 0.1667, 0.3333, 0.1836], ["N", 0.3333, 0.6667, 0.1836], ["N", 0.3333, 0.1667, 0.1836], ["N", 0.5, 0.5, 0.1836], ["N", 0.6667, 0.8333, 0.1836], ["N", 0.5, 0.0, 0.1836], ["N", 0.6667, 0.3333, 0.1836], ["N", 0.8333, 0.6667, 0.1836], ["N", 0.8333, 0.1667, 0.1836], ["Ga", 0.0, 0.5, 0.2262], ["Ga", 0.1667, 0.8333, 0.2262], ["Ga", 0.0, 0.0, 0.2262], ["Ga", 0.1667, 0.3333, 0.2262], ["Ga", 0.3333, 0.6667, 0.2262], ["Ga", 0.3333, 0.1667, 0.2262], ["Ga", 0.5, 0.5, 0.2262], ["Ga", 0.6667, 0.8333, 0.2262], ["Ga", 0.5, 0.0, 0.2262], ["Ga", 0.6667, 0.3333, 0.2262], ["Ga", 0.8333, 0.6667, 0.2262], ["Ga", 0.8333, 0.1667, 0.2262], ["N", 0.1667, 0.6667, 0.2401], ["N", 0.3333, 1.0, 0.2401], ["N", 0.1667, 0.1667, 0.2401], ["N", 0.3333, 0.5, 0.2401], ["N", 0.5, 0.8333, 0.2401], ["N", 0.5, 0.3333, 0.2401], ["N", 0.6667, 0.6667, 0.2401], ["N", 0.8333, 1.0, 0.2401], ["N", 0.6667, 0.1667, 0.2401], ["N", 0.8333, 0.5, 0.2401], ["N", 0.0, 0.8333, 0.2401], ["N", 1.0, 0.3333, 0.2401], ["H", 0.3333, 1.0, 0.2623], ["H", 0.1667, 0.1667, 0.2623], ["H", 0.3333, 0.5, 0.2623], ["H", 0.5, 0.8333, 0.2623], ["H", 0.6667, 0.6667, 0.2623], ["H", 0.6667, 0.1667, 0.2623], ["H", 0.8333, 0.5, 0.2623], ["H", 0.0, 0.8333, 0.2623], ["H", 1.0, 0.3333, 0.2623], ["O", 0.9879, 0.2599, 0.7007], ["Ga", 0.5674, 0.8282, 0.6749], ["O", 0.179, 0.34, 0.9612], ["O", 0.9673, 0.3583, 0.8005], ["O", 0.0175, 0.4929, 0.9608], ["Zr", 0.5069, 0.2195, 0.859], ["Ga", 0.4635, 0.3291, 0.671], ["O", 0.6521, 0.9461, 0.9112], ["O", 0.6535, 0.3412, 0.9578], ["O", 0.8564, 0.1953, 0.9604], ["Ga", 0.4083, 0.628, 0.8468], ["Ga", 0.3911, 0.6753, 0.7795], ["Zr", 0.3473, 0.0063, 0.9337], ["O", 0.2825, 0.4944, 0.7931], ["O", 0.1364, 0.7283, 0.7085], ["Ga", 0.0967, 0.0298, 0.7496], ["Ga", 0.8034, 0.1271, 0.7089], ["O", 0.0167, 0.9977, 0.6508], ["Ga", 0.5041, 0.8314, 0.9389], ["O", 0.2336, 0.775, 0.8556], ["Zr", 0.1547, 0.6651, 0.9356], ["O", 0.3814, 0.0671, 0.6924], ["O", 0.9771, 0.8271, 0.6954], ["O", 0.8453, 0.1895, 0.6507], ["O", 0.8561, 0.7186, 0.8496], ["O", 0.0063, 0.5002, 0.651], ["O", 0.4785, 0.4794, 0.6496], ["O", 0.5088, 0.6686, 0.7533], ["O", 0.7521, 0.6529, 0.8995], ["O", 0.946, 0.655, 0.7896], ["Ga", 0.1327, 0.4005, 0.8195], ["O", 0.8103, 0.6384, 0.9577], ["O", 0.3048, 0.178, 0.6512], ["O", 0.9917, 0.5581, 0.8388], ["O", 0.3149, 0.3298, 0.913], ["O", 0.0055, 0.1986, 0.9169], ["O", 0.4985, 0.4914, 0.9593], ["Zr", 0.833, 0.4513, 0.8037], ["O", 0.6918, 0.4199, 0.8359], ["Ga", 0.8348, 0.8438, 0.8238], ["Ga", 0.4028, 0.9009, 0.8736], ["O", 0.1541, 0.9772, 0.9156], ["O", 0.5315, 0.0347, 0.8449], ["O", 0.1021, 0.9177, 0.8591], ["Ga", 0.355, 0.5261, 0.6725], ["O", 0.2143, 0.5058, 0.853], ["Zr", 0.0695, 0.7728, 0.8258], ["O", 0.6623, 0.2579, 0.7918], ["O", 0.0405, 0.5214, 0.7489], ["O", 0.4627, 0.0749, 0.7602], ["Ga", 0.8653, 0.8375, 0.6663], ["Ga", 0.2729, 0.3251, 0.7786], ["O", 0.6052, 0.383, 0.8904], ["Ga", 0.4818, 0.2388, 0.7789], ["Zr", 0.2111, 0.0954, 0.8253], ["Zr", 0.7235, 0.8415, 0.757], ["O", 0.7373, 0.9102, 0.8455], ["O", 0.0385, 0.6595, 0.9003], ["Ga", 0.6498, 0.1145, 0.77], ["O", 0.3131, 0.1442, 0.9589], ["Ga", 0.5495, 0.1221, 0.6752], ["O", 0.71, 0.8386, 0.6511], ["O", 0.1668, 0.2537, 0.8167], ["Ga", 0.9892, 0.3419, 0.7596], ["Zr", 0.6631, 0.7908, 0.886], ["O", 0.7228, 0.7591, 0.7936], ["Ga", 0.2001, 0.6259, 0.727], ["Zr", 0.1612, 0.1547, 0.9304], ["Zr", 0.9393, 0.6633, 0.7415], ["Zr", 0.1898, 0.0117, 0.6796], ["Ga", 0.7288, 0.3776, 0.7186], ["O", 0.1841, 0.8292, 0.9604], ["O", 0.4476, 0.7482, 0.8155], ["O", 0.5878, 0.2756, 0.6509], ["Zr", 0.6568, 0.4899, 0.9343], ["O", 0.1804, 0.3766, 0.6509], ["O", 0.3084, 0.756, 0.7576], ["O", 0.4856, 0.9798, 0.9597], ["O", 0.2253, 0.508, 0.704], ["O", 0.3903, 0.69, 0.6523], ["O", 0.4457, 0.0682, 0.8951], ["Ga", 0.1702, 0.2997, 0.7122], ["O", 0.4253, 0.2144, 0.8167], ["O", 0.3547, 0.3795, 0.6989], ["O", 0.0143, 0.9322, 0.8108], ["O", 0.7785, 0.4569, 0.7561], ["O", 0.6837, 0.9392, 0.708], ["O", 0.1329, 0.3039, 0.7521], ["O", 0.1636, 0.4989, 0.915], ["O", 0.6691, 0.8702, 0.9624], ["O", 0.3382, 0.6673, 0.9602], ["O", 0.3152, 0.1734, 0.8633], ["O", 0.2399, 0.1377, 0.7758], ["Zr", 0.5418, 0.5381, 0.7265], ["O", 0.4825, 0.7881, 0.8696], ["Ga", 0.0053, 0.3368, 0.6637], ["O", 0.8163, 0.1928, 0.7484], ["Ga", 0.119, 0.5965, 0.8692], ["O", 0.6474, 0.9633, 0.7858], ["O", 0.8514, 0.675, 0.6493], ["O", 0.339, 0.8181, 0.9155], ["O", 0.9167, 0.9834, 0.7522], ["O", 0.5413, 0.9771, 0.6539], ["Ga", 0.6886, 0.5417, 0.8637], ["Ga", 0.2883, 0.9129, 0.7673], ["Ga", 0.0236, 0.342, 0.9421], ["O", 0.877, 0.5362, 0.7041], ["O", 0.7502, 0.6791, 0.7362], ["O", 0.1638, 0.8426, 0.6513], ["O", 0.8733, 0.9187, 0.9026], ["O", 0.5546, 0.6024, 0.8582], ["O", 0.4565, 0.3842, 0.7635], ["O", 0.9939, 0.0255, 0.9601], ["Ga", 0.5953, 0.9269, 0.8259], ["O", 0.5232, 0.6584, 0.6953], ["O", 0.6931, 0.2102, 0.7022], ["Zr", 0.9787, 0.8171, 0.8918], ["O", 0.1505, 0.1159, 0.7127], ["Zr", 0.346, 0.4991, 0.932], ["Zr", 0.8291, 0.0234, 0.9355], ["Zr", 0.0114, 0.6657, 0.6734], ["O", 0.2459, 0.9192, 0.8063], ["O", 0.1179, 0.8723, 0.7508], ["O", 0.5841, 0.3963, 0.7048], ["O", 0.5094, 0.6749, 0.9176]]}, "structure_after_r2scan": {"lattice_angstrom": [[9.567, 5.524, 0.0], [-9.567, 5.524, 0.0], [0.0, 0.0, 45.932]], "sites_fractional": [["Ga", 0.0005, 0.4987, 0.6095], ["Ga", 0.1681, 0.8366, 0.6111], ["Ga", 0.004, 0.0035, 0.6107], ["Ga", 0.1717, 0.3387, 0.6108], ["Ga", 0.3402, 0.6703, 0.6124], ["Ga", 0.3322, 0.1692, 0.6116], ["Ga", 0.4989, 0.4996, 0.6101], ["Ga", 0.6732, 0.8339, 0.6105], ["Ga", 0.5058, 0.9953, 0.613], ["Ga", 0.6562, 0.3238, 0.6125], ["Ga", 0.8337, 0.6648, 0.6089], ["Ga", 0.8335, 0.1666, 0.6111], ["N", 0.1704, 0.6691, 0.5981], ["N", 0.3391, 0.0024, 0.599], ["N", 0.1678, 0.1701, 0.5968], ["N", 0.3352, 0.5042, 0.5963], ["N", 0.5058, 0.8338, 0.5971], ["N", 0.4978, 0.3326, 0.5965], ["N", 0.6671, 0.6654, 0.5966], ["N", 0.8364, 0.0016, 0.5969], ["N", 0.6651, 0.1641, 0.5975], ["N", 0.8282, 0.4927, 0.5978], ["N", 0.0018, 0.8345, 0.5961], ["N", 0.0021, 0.3339, 0.5965], ["Ga", 0.1679, 0.6674, 0.5549], ["Ga", 0.3349, 0.0008, 0.5554], ["Ga", 0.1668, 0.1674, 0.5544], ["Ga", 0.3334, 0.5007, 0.5544], ["Ga", 0.5007, 0.8336, 0.5547], ["Ga", 0.4997, 0.3332, 0.5544], ["Ga", 0.6662, 0.6665, 0.5542], ["Ga", 0.834, 0.0005, 0.5545], ["Ga", 0.6661, 0.1663, 0.5549], ["Ga", 0.8318, 0.4981, 0.5547], ["Ga", 0.0006, 0.834, 0.5541], ["Ga", 0.0004, 0.333, 0.5543], ["N", 0.0, 0.5, 0.5404], ["N", 0.1667, 0.8333, 0.5404], ["N", 0.0, 0.0, 0.5404], ["N", 0.1667, 0.3333, 0.5404], ["N", 0.3333, 0.6667, 0.5404], ["N", 0.3333, 0.1667, 0.5404], ["N", 0.5, 0.5, 0.5404], ["N", 0.6667, 0.8333, 0.5404], ["N", 0.5, 0.0, 0.5404], ["N", 0.6667, 0.3333, 0.5404], ["N", 0.8333, 0.6667, 0.5404], ["N", 0.8333, 0.1667, 0.5404], ["Ga", 0.0, 0.5, 0.4978], ["Ga", 0.1667, 0.8333, 0.4978], ["Ga", 0.0, 0.0, 0.4978], ["Ga", 0.1667, 0.3333, 0.4978], ["Ga", 0.3333, 0.6667, 0.4978], ["Ga", 0.3333, 0.1667, 0.4978], ["Ga", 0.5, 0.5, 0.4978], ["Ga", 0.6667, 0.8333, 0.4978], ["Ga", 0.5, 0.0, 0.4978], ["Ga", 0.6667, 0.3333, 0.4978], ["Ga", 0.8333, 0.6667, 0.4978], ["Ga", 0.8333, 0.1667, 0.4978], ["N", 0.1667, 0.6667, 0.4838], ["N", 0.3333, 1.0, 0.4838], ["N", 0.1667, 0.1667, 0.4838], ["N", 0.3333, 0.5, 0.4838], ["N", 0.5, 0.8333, 0.4838], ["N", 0.5, 0.3333, 0.4838], ["N", 0.6667, 0.6667, 0.4838], ["N", 0.8333, 1.0, 0.4838], ["N", 0.6667, 0.1667, 0.4838], ["N", 0.8333, 0.5, 0.4838], ["N", 0.0, 0.8333, 0.4838], ["N", 1.0, 0.3333, 0.4838], ["Ga", 0.1667, 0.6667, 0.4412], ["Ga", 0.3333, 1.0, 0.4412], ["Ga", 0.1667, 0.1667, 0.4412], ["Ga", 0.3333, 0.5, 0.4412], ["Ga", 0.5, 0.8333, 0.4412], ["Ga", 0.5, 0.3333, 0.4412], ["Ga", 0.6667, 0.6667, 0.4412], ["Ga", 0.8333, 1.0, 0.4412], ["Ga", 0.6667, 0.1667, 0.4412], ["Ga", 0.8333, 0.5, 0.4412], ["Ga", 0.0, 0.8333, 0.4412], ["Ga", 1.0, 0.3333, 0.4412], ["N", 0.0, 0.5, 0.4273], ["N", 0.1667, 0.8333, 0.4273], ["N", 0.0, 0.0, 0.4273], ["N", 0.1667, 0.3333, 0.4273], ["N", 0.3333, 0.6667, 0.4273], ["N", 0.3333, 0.1667, 0.4273], ["N", 0.5, 0.5, 0.4273], ["N", 0.6667, 0.8333, 0.4273], ["N", 0.5, 0.0, 0.4273], ["N", 0.6667, 0.3333, 0.4273], ["N", 0.8333, 0.6667, 0.4273], ["N", 0.8333, 0.1667, 0.4273], ["Ga", 0.0, 0.5, 0.3847], ["Ga", 0.1667, 0.8333, 0.3847], ["Ga", 0.0, 0.0, 0.3847], ["Ga", 0.1667, 0.3333, 0.3847], ["Ga", 0.3333, 0.6667, 0.3847], ["Ga", 0.3333, 0.1667, 0.3847], ["Ga", 0.5, 0.5, 0.3847], ["Ga", 0.6667, 0.8333, 0.3847], ["Ga", 0.5, 0.0, 0.3847], ["Ga", 0.6667, 0.3333, 0.3847], ["Ga", 0.8333, 0.6667, 0.3847], ["Ga", 0.8333, 0.1667, 0.3847], ["N", 0.1667, 0.6667, 0.3707], ["N", 0.3333, 1.0, 0.3707], ["N", 0.1667, 0.1667, 0.3707], ["N", 0.3333, 0.5, 0.3707], ["N", 0.5, 0.8333, 0.3707], ["N", 0.5, 0.3333, 0.3707], ["N", 0.6667, 0.6667, 0.3707], ["N", 0.8333, 1.0, 0.3707], ["N", 0.6667, 0.1667, 0.3707], ["N", 0.8333, 0.5, 0.3707], ["N", 0.0, 0.8333, 0.3707], ["N", 1.0, 0.3333, 0.3707], ["H", 0.3333, 1.0, 0.3485], ["H", 0.1667, 0.1667, 0.3485], ["H", 0.3333, 0.5, 0.3485], ["H", 0.5, 0.8333, 0.3485], ["H", 0.6667, 0.6667, 0.3485], ["H", 0.6667, 0.1667, 0.3485], ["H", 0.8333, 0.5, 0.3485], ["H", 0.0, 0.8333, 0.3485], ["H", 1.0, 0.3333, 0.3485], ["Ga", 0.9977, 0.4979, 0.0015], ["Ga", 0.1659, 0.8332, 0.0004], ["Ga", 0.9971, 0.0005, 0.9996], ["Ga", 0.1676, 0.3326, 0.0022], ["Ga", 0.3325, 0.667, 0.0011], ["Ga", 0.3314, 0.1654, 0.9995], ["Ga", 0.5007, 0.4995, 0.0], ["Ga", 0.6658, 0.8348, 0.0013], ["Ga", 0.4988, 0.9977, 0.9998], ["Ga", 0.665, 0.3328, 0.9972], ["Ga", 0.8306, 0.6635, 0.997], ["Ga", 0.8333, 0.1693, 0.0007], ["N", 0.1651, 0.6661, 0.0143], ["N", 0.3329, 0.0, 0.0138], ["N", 0.1659, 0.1646, 0.0142], ["N", 0.3349, 0.5009, 0.0142], ["N", 0.4979, 0.8328, 0.0147], ["N", 0.4983, 0.3314, 0.0132], ["N", 0.6671, 0.6672, 0.0133], ["N", 0.833, 0.0023, 0.0145], ["N", 0.6645, 0.167, 0.0129], ["N", 0.8307, 0.4982, 0.0132], ["N", 0.9968, 0.8318, 0.0124], ["N", 0.0008, 0.3333, 0.0149], ["Ga", 0.1666, 0.6667, 0.0567], ["Ga", 0.3335, 0.0002, 0.0563], ["Ga", 0.1667, 0.1659, 0.0566], ["Ga", 0.3342, 0.5005, 0.0567], ["Ga", 0.4998, 0.8336, 0.0568], ["Ga", 0.5, 0.3328, 0.0559], ["Ga", 0.6673, 0.6667, 0.056], ["Ga", 0.8336, 0.0006, 0.0566], ["Ga", 0.6661, 0.1672, 0.0559], ["Ga", 0.8322, 0.4998, 0.0558], ["Ga", 0.9988, 0.8326, 0.0556], ["Ga", 0.9999, 0.3333, 0.057], ["N", 0.0, 0.5, 0.0705], ["N", 0.1667, 0.8333, 0.0705], ["N", 0.0, 0.0, 0.0705], ["N", 0.1667, 0.3333, 0.0705], ["N", 0.3333, 0.6667, 0.0705], ["N", 0.3333, 0.1667, 0.0705], ["N", 0.5, 0.5, 0.0705], ["N", 0.6667, 0.8333, 0.0705], ["N", 0.5, 0.0, 0.0705], ["N", 0.6667, 0.3333, 0.0705], ["N", 0.8333, 0.6667, 0.0705], ["N", 0.8333, 0.1667, 0.0705], ["Ga", 0.0, 0.5, 0.1131], ["Ga", 0.1667, 0.8333, 0.1131], ["Ga", 0.0, 0.0, 0.1131], ["Ga", 0.1667, 0.3333, 0.1131], ["Ga", 0.3333, 0.6667, 0.1131], ["Ga", 0.3333, 0.1667, 0.1131], ["Ga", 0.5, 0.5, 0.1131], ["Ga", 0.6667, 0.8333, 0.1131], ["Ga", 0.5, 0.0, 0.1131], ["Ga", 0.6667, 0.3333, 0.1131], ["Ga", 0.8333, 0.6667, 0.1131], ["Ga", 0.8333, 0.1667, 0.1131], ["N", 0.1667, 0.6667, 0.127], ["N", 0.3333, 1.0, 0.127], ["N", 0.1667, 0.1667, 0.127], ["N", 0.3333, 0.5, 0.127], ["N", 0.5, 0.8333, 0.127], ["N", 0.5, 0.3333, 0.127], ["N", 0.6667, 0.6667, 0.127], ["N", 0.8333, 1.0, 0.127], ["N", 0.6667, 0.1667, 0.127], ["N", 0.8333, 0.5, 0.127], ["N", 0.0, 0.8333, 0.127], ["N", 1.0, 0.3333, 0.127], ["Ga", 0.1667, 0.6667, 0.1696], ["Ga", 0.3333, 1.0, 0.1696], ["Ga", 0.1667, 0.1667, 0.1696], ["Ga", 0.3333, 0.5, 0.1696], ["Ga", 0.5, 0.8333, 0.1696], ["Ga", 0.5, 0.3333, 0.1696], ["Ga", 0.6667, 0.6667, 0.1696], ["Ga", 0.8333, 1.0, 0.1696], ["Ga", 0.6667, 0.1667, 0.1696], ["Ga", 0.8333, 0.5, 0.1696], ["Ga", 0.0, 0.8333, 0.1696], ["Ga", 1.0, 0.3333, 0.1696], ["N", 0.0, 0.5, 0.1836], ["N", 0.1667, 0.8333, 0.1836], ["N", 0.0, 0.0, 0.1836], ["N", 0.1667, 0.3333, 0.1836], ["N", 0.3333, 0.6667, 0.1836], ["N", 0.3333, 0.1667, 0.1836], ["N", 0.5, 0.5, 0.1836], ["N", 0.6667, 0.8333, 0.1836], ["N", 0.5, 0.0, 0.1836], ["N", 0.6667, 0.3333, 0.1836], ["N", 0.8333, 0.6667, 0.1836], ["N", 0.8333, 0.1667, 0.1836], ["Ga", 0.0, 0.5, 0.2262], ["Ga", 0.1667, 0.8333, 0.2262], ["Ga", 0.0, 0.0, 0.2262], ["Ga", 0.1667, 0.3333, 0.2262], ["Ga", 0.3333, 0.6667, 0.2262], ["Ga", 0.3333, 0.1667, 0.2262], ["Ga", 0.5, 0.5, 0.2262], ["Ga", 0.6667, 0.8333, 0.2262], ["Ga", 0.5, 0.0, 0.2262], ["Ga", 0.6667, 0.3333, 0.2262], ["Ga", 0.8333, 0.6667, 0.2262], ["Ga", 0.8333, 0.1667, 0.2262], ["N", 0.1667, 0.6667, 0.2401], ["N", 0.3333, 1.0, 0.2401], ["N", 0.1667, 0.1667, 0.2401], ["N", 0.3333, 0.5, 0.2401], ["N", 0.5, 0.8333, 0.2401], ["N", 0.5, 0.3333, 0.2401], ["N", 0.6667, 0.6667, 0.2401], ["N", 0.8333, 1.0, 0.2401], ["N", 0.6667, 0.1667, 0.2401], ["N", 0.8333, 0.5, 0.2401], ["N", 0.0, 0.8333, 0.2401], ["N", 1.0, 0.3333, 0.2401], ["H", 0.3333, 1.0, 0.2623], ["H", 0.1667, 0.1667, 0.2623], ["H", 0.3333, 0.5, 0.2623], ["H", 0.5, 0.8333, 0.2623], ["H", 0.6667, 0.6667, 0.2623], ["H", 0.6667, 0.1667, 0.2623], ["H", 0.8333, 0.5, 0.2623], ["H", 0.0, 0.8333, 0.2623], ["H", 1.0, 0.3333, 0.2623], ["O", 0.9786, 0.2568, 0.7006], ["Ga", 0.559, 0.8261, 0.6748], ["O", 0.1749, 0.3363, 0.9616], ["O", 0.9537, 0.359, 0.8001], ["O", 0.0142, 0.4922, 0.9611], ["Zr", 0.4963, 0.2218, 0.859], ["Ga", 0.4557, 0.3281, 0.671], ["O", 0.6449, 0.9458, 0.9112], ["O", 0.6519, 0.3426, 0.9575], ["O", 0.8527, 0.1935, 0.9604], ["Ga", 0.3969, 0.6307, 0.8467], ["Ga", 0.3815, 0.6782, 0.7792], ["Zr", 0.3379, 0.0012, 0.9335], ["O", 0.269, 0.4976, 0.7928], ["O", 0.1252, 0.7271, 0.7085], ["Ga", 0.0845, 0.0323, 0.7501], ["Ga", 0.7943, 0.1262, 0.7093], ["O", 0.0106, 0.9948, 0.6508], ["Ga", 0.4982, 0.8294, 0.939], ["O", 0.2257, 0.7836, 0.8537], ["Zr", 0.1471, 0.6606, 0.9346], ["O", 0.3722, 0.0604, 0.6925], ["O", 0.9675, 0.8233, 0.6956], ["O", 0.8415, 0.1892, 0.6501], ["O", 0.8439, 0.725, 0.8489], ["O", 0.0008, 0.4991, 0.6508], ["O", 0.4711, 0.4774, 0.6494], ["O", 0.4964, 0.6681, 0.7528], ["O", 0.7465, 0.6545, 0.8989], ["O", 0.9307, 0.6602, 0.7879], ["Ga", 0.119, 0.4032, 0.8191], ["O", 0.8085, 0.639, 0.9574], ["O", 0.2989, 0.1748, 0.6515], ["O", 0.9813, 0.5667, 0.8362], ["O", 0.3125, 0.329, 0.9139], ["O", 0.0012, 0.1961, 0.9169], ["O", 0.4975, 0.4934, 0.9594], ["Zr", 0.8198, 0.455, 0.8021], ["O", 0.6807, 0.4252, 0.8346], ["Ga", 0.8229, 0.8491, 0.8228], ["Ga", 0.3931, 0.9035, 0.8728], ["O", 0.1452, 0.9745, 0.9153], ["O", 0.5215, 0.0377, 0.8442], ["O", 0.092, 0.9217, 0.8579], ["Ga", 0.3464, 0.5249, 0.6725], ["O", 0.2008, 0.5117, 0.8524], ["Zr", 0.057, 0.7803, 0.8233], ["O", 0.6498, 0.2605, 0.7908], ["O", 0.029, 0.5207, 0.749], ["O", 0.4502, 0.0764, 0.7593], ["Ga", 0.858, 0.8353, 0.6663], ["Ga", 0.2627, 0.3292, 0.7789], ["O", 0.5987, 0.3854, 0.8897], ["Ga", 0.4671, 0.2381, 0.7787], ["Zr", 0.2006, 0.1012, 0.8257], ["Zr", 0.7105, 0.844, 0.7557], ["O", 0.7249, 0.9141, 0.8448], ["O", 0.0314, 0.6565, 0.8989], ["Ga", 0.6364, 0.1166, 0.7693], ["O", 0.3066, 0.1395, 0.9589], ["Ga", 0.5405, 0.1194, 0.675], ["O", 0.7031, 0.8369, 0.6512], ["O", 0.1574, 0.2592, 0.8171], ["Ga", 0.9782, 0.342, 0.7595], ["Zr", 0.654, 0.7923, 0.8851], ["O", 0.7112, 0.7641, 0.7926], ["Ga", 0.1879, 0.6238, 0.7271], ["Zr", 0.1566, 0.1544, 0.9304], ["Zr", 0.9272, 0.6679, 0.7401], ["Zr", 0.1815, 0.0089, 0.6802], ["Ga", 0.7187, 0.3762, 0.7183], ["O", 0.1761, 0.823, 0.9601], ["O", 0.4373, 0.7499, 0.8152], ["O", 0.5803, 0.2731, 0.6507], ["Zr", 0.6542, 0.4911, 0.9342], ["O", 0.1744, 0.3766, 0.6506], ["O", 0.2976, 0.7568, 0.757], ["O", 0.4787, 0.9776, 0.9594], ["O", 0.2139, 0.5074, 0.7035], ["O", 0.3844, 0.6884, 0.6519], ["O", 0.4341, 0.0671, 0.8948], ["Ga", 0.161, 0.2984, 0.7123], ["O", 0.4137, 0.2137, 0.8168], ["O", 0.3449, 0.3789, 0.6987], ["O", 0.0027, 0.9389, 0.8097], ["O", 0.7669, 0.4596, 0.7552], ["O", 0.6737, 0.938, 0.7083], ["O", 0.1226, 0.3047, 0.752], ["O", 0.1597, 0.4936, 0.9168], ["O", 0.6646, 0.8678, 0.9622], ["O", 0.3359, 0.6683, 0.9602], ["O", 0.3055, 0.1779, 0.8638], ["O", 0.2289, 0.1418, 0.7761], ["Zr", 0.5319, 0.5369, 0.7266], ["O", 0.4719, 0.7897, 0.8696], ["Ga", 0.9996, 0.3359, 0.6638], ["O", 0.8053, 0.1936, 0.7484], ["Ga", 0.107, 0.6067, 0.8662], ["O", 0.6322, 0.9639, 0.7846], ["O", 0.8463, 0.6745, 0.6489], ["O", 0.329, 0.815, 0.9149], ["O", 0.9041, 0.9867, 0.7512], ["O", 0.5357, 0.9756, 0.6538], ["Ga", 0.6795, 0.5449, 0.863], ["Ga", 0.2769, 0.9135, 0.7658], ["Ga", 0.0204, 0.3404, 0.9425], ["O", 0.8666, 0.5345, 0.7035], ["O", 0.7396, 0.6824, 0.7351], ["O", 0.1568, 0.8404, 0.6515], ["O", 0.8654, 0.9205, 0.9014], ["O", 0.5433, 0.604, 0.858], ["O", 0.4449, 0.3865, 0.7636], ["O", 0.9872, 0.0213, 0.9599], ["Ga", 0.584, 0.9304, 0.8249], ["O", 0.5141, 0.6573, 0.6952], ["O", 0.6845, 0.2089, 0.7018], ["Zr", 0.9711, 0.8197, 0.8908], ["O", 0.1419, 0.1154, 0.7128], ["Zr", 0.3423, 0.4986, 0.9326], ["Zr", 0.823, 0.0213, 0.9354], ["Zr", 0.0036, 0.6626, 0.673], ["O", 0.2337, 0.922, 0.8045], ["O", 0.1069, 0.8757, 0.7497], ["O", 0.573, 0.3939, 0.7048], ["O", 0.5027, 0.6739, 0.9171]]}, "definitions": "The barrier for holes is the channel's valence edge less the insulator's, and that for electrons is the insulator's conduction edge less the channel's. By our own rule, the glass's valence edge passes over one filled level for every 20 anions, which in oxides usually puts it 0.2 to 0.7 eV under the highest, and with nitrogen can put it further. Its conduction edge passes over up to as many empty levels that are spread over fewer than ten atoms.", "run_times": ["r²SCAN and HSE06 on the channel's crystal (4 atoms): 11 s on 16 vCPUs (Intel Xeon).", "melt, quench and vibrations of the glass with PET-MAD, 6 runs (108 atoms): 845 to 2,530 s each on 4 vCPUs (AMD EPYC, Intel Xeon).", "r²SCAN relaxation of the glass in the DFT code, 6 runs (108 atoms): 100 to 278 s each on 16 vCPUs (AMD EPYC, Intel Xeon).", "levels of the glass in the DFT code, once with HSE06 and twice with dielectric-dependent PBE0, 6 runs (108 atoms): 224 to 487 s each on 16 vCPUs (AMD EPYC, Intel Xeon).", "melt and quench of the insulator on the channel with PET-MAD, 10 runs (293 atoms): 743 to 3,236 s each on 16 vCPUs (AMD EPYC, Intel Xeon).", "r²SCAN relaxation of the stack in the DFT code, 10 runs (383 atoms): 371 to 941 s each on 16 vCPUs (AMD EPYC, Intel Xeon)."]}